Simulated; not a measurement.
{"formula": "Cs2CeCl8", "space_group": "C2/m", "property": "orbital make-up of the electronic states", "method": {"name": "r²SCAN+rVV10, with Löwdin's projections of the states", "program": "our DFT code", "known_error": "In our tests on 61 crystals, our DFT code and VASP agreed within 0.05 eV on a centre and 1 point on a share nine times in ten, but another choice of orbitals often changes a share by 10 to 60% of itself, and typically moves a centre by 0.1 eV, or by 0.3 for an early metal's d and 0.7 for a metal's p."}, "notes": ["Our DFT code projects the states on free atoms' orbitals, made orthogonal by Löwdin's method, and our own script averages over energy, so counts and shares are approximate.", "A shell's centre is the mean energy of the middle 80% of its filled states, over all its element's atoms, and its marks are the means around their 10% and 90% points. Its count includes its share of the bonds, so a formally empty shell has one too.", "Energies are from the valence-band top, and states are counted down to −12 eV, or −17 for Cs 5p, Ce 5d and Cl 3p. A shell may have gaps between its marks, so its centre is a mean and needn't be a level. Weight in a distant band can pull a mark far out, and the centre too.", "The shares of the highest filled and the lowest empty state are means over any states that are degenerate with them. Those within 0.3 eV can differ, since a flatter band nearby can outweigh that state.", "The rest of the states lies in shells that aren't named, such as most elements' outer s, or in no orbital, as between the atoms. Most metals' empty p shells aren't projected on, so their neighbours' counts and shares take in part of that weight.", "The empty d shell of Cs isn't projected on, so the other atoms' shares take in part of that weight.", "The d shell of Ce is wide enough to take in part of the neighbours' states, so its weight in the filled states can be too high.", "These states are calculated without spin–orbit coupling, which would split Ce 4f and Cs 5p.", "The remaining notes are on the crystal's structure and ground state.", "The gap of a halide in r²SCAN+rVV10 is typically 25 to 35% too narrow, by our tests."], "structure": {"cell": {"a": 13.066, "b": 7.225, "c": 8.792, "beta": 114.19}, "sites": [["Cs", "4i", 0.2674, 0, 0.7401], ["Ce", "2a", 0, 0, 0], ["Cl", "4i", 0.1711, 0, 0.3016], ["Cl", "4i", 0.4148, 0, 0.4555], ["Cl", "8j", 0.0931, 0.2539, 0.8905]], "relaxed_in": "r²SCAN+rVV10", "starting_structure": "a calculated one from the Alexandria database"}, "values": {"filled_shells": {"Cs 5p": {"electrons_per_atom": 6.0, "centre_eV": -5.98, "lower_mark_eV": -6.0, "upper_mark_eV": -5.8}, "Ce 5d": {"electrons_per_atom": 2.0, "centre_eV": null, "lower_mark_eV": null, "upper_mark_eV": -1.4}, "Ce 4f": {"electrons_per_atom": 1.0, "centre_eV": -0.75, "lower_mark_eV": -1.1, "upper_mark_eV": -0.3}, "Cl 3p": {"electrons_per_atom": 5.4, "centre_eV": -1.25, "lower_mark_eV": -3.3, "upper_mark_eV": -0.3}}, "shares_within_0.3_eV_of_the_valence_band_top_percent": {"Cl 3p": 97, "Ce 4f": 1, "the rest": 1}, "shares_within_0.3_eV_of_the_conduction_band_bottom_percent": {"Ce 4f": 96, "Cl 3p": 3}, "shares_of_the_highest_filled_state_percent": {"Cl 3p": 98, "Ce 4f": 1, "the rest": 1}, "shares_of_the_lowest_empty_state_percent": {"Ce 4f": 100}}, "ground_state": {"method": "r²SCAN+rVV10", "program": "our DFT code", "energy_above_hull_meV_per_atom": 45, "magnetic_order": "none"}, "notes_on_the_results": {"notes": ["Part of Ce 5d lies far down, among the s bands, which pull its lower mark down to −13.4 eV, and can pull its centre too, which comes out at −3.55 eV, so neither is given as a value.", "The highest energy at which Cs 5p holds most of the states is −5.89 eV, and the next band begins 0.85 eV above that."]}, "run_times": {"this_property": ["Our DFT code, r²SCAN+rVV10 single point with density of states (11 atoms, 75 k-points, 700-point k-mesh for the density of states): 73 s on 16 vCPUs (Intel Xeon)."]}}